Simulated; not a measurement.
{"formula": "C13H11BF2N2O", "space_group": "P-1", "property": "relaxed structure and formation energy", "method": {"name": "r²SCAN+rVV10", "program": "dft", "known_error": "On molecular and organic crystals with hydrogen in our tests, none with a Hubbard U, it put 14 formation energies 0.1 eV per atom below their measured enthalpies, and made volumes 5% too small, on average. Its competing phases and elements may have used any of our builds. Put on one zero, their energies agreed within 0.13 meV per atom in nine of ten, but about one magnetic run in fifty ended in another state."}, "notes": ["The hull is built from a list of measured and predicted phases of these elements, in the same method. Most of those were relaxed by a learned potential and then loosely by DFT, which in a few left the potential's cell as it was.", "The formation energy leaves out zero-point energy, which matters with so much hydrogen.", "The cohesive energy is relative to free atoms, and not to free molecules.", "An organic compound can lie far above the hull and still keep, since its bonds change only over high barriers.", "The groups are judged by their atoms' distances, and leave out bonds to metals.", "A label such as C1 counts that element's sites, in the structure's order.", "The formation energy is relative to graphite, H₂ molecules, α-rhombohedral B, O₂ molecules, N₂ molecules and F₂ molecules.", "Our list of phases has no other structure of this formula, so none was compared.", "In a crystal of molecules, the gap in r²SCAN+rVV10 was typically 35 to 45% narrower than by G₀W₀ in our tests."], "structure": {"cell": {"a": 8.6, "b": 8.523, "c": 9.126, "alpha": 64.11, "beta": 89.04, "gamma": 72.31}, "sites": [["C", "2i", 0.0425, 0.2646, 0.0526], ["C", "2i", 0.0963, 0.2912, 0.4354], ["C", "2i", 0.1544, 0.2757, 0.2908], ["C", "2i", 0.1523, 0.0789, 0.0717], ["C", "2i", 0.153, 0.9153, 0.2051], ["C", "2i", 0.182, 0.293, 0.5607], ["C", "2i", 0.2576, 0.7495, 0.2159], ["C", "2i", 0.3113, 0.2674, 0.2427], ["C", "2i", 0.3477, 0.2768, 0.5804], ["C", "2i", 0.3452, 0.9228, 0.9643], ["C", "2i", 0.357, 0.7524, 0.0934], ["C", "2i", 0.4476, 0.2593, 0.327], ["C", "2i", 0.4661, 0.2607, 0.4785], ["H", "2i", 0.0822, 0.7068, 0], ["H", "2i", 0.0748, 0.9185, 0.2987], ["H", "2i", 0.0903, 0.3698, 0.9653], ["H", "2i", 0.1125, 0.303, 0.6583], ["H", "2i", 0.2617, 0.6201, 0.3193], ["H", "2i", 0.3269, 0.2658, 0.125], ["H", "2i", 0.3868, 0.278, 0.6925], ["H", "2i", 0.4194, 0.9328, 0.8651], ["H", "2i", 0.4426, 0.6264, 0.0986], ["H", "2i", 0.4115, 0.7506, 0.4807], ["H", "2i", 0.442, 0.75, 0.7323], ["B", "2i", 0.1237, 0.7138, 0.7043], ["O", "2i", 0.0605, 0.6949, 0.5631], ["N", "2i", 0.0295, 0.2758, 0.2062], ["N", "2i", 0.2463, 0.0835, 0.9531], ["F", "2i", 0.1661, 0.8734, 0.6478], ["F", "2i", 0.2593, 0.5613, 0.7999]], "relaxed_in": "r²SCAN+rVV10", "before_relaxation": {"source": "a measured one from the Crystallography Open Database", "space_group": "P-1", "cell": {"a": 8.849, "b": 9.102, "c": 9.265, "alpha": 62.94, "beta": 89.37, "gamma": 69.17}, "sites": [["C", "2i", 0.0373, 0.2617, 0.0526], ["C", "2i", 0.0887, 0.2896, 0.4284], ["C", "2i", 0.1464, 0.271, 0.2888], ["C", "2i", 0.1469, 0.0767, 0.0808], ["C", "2i", 0.1472, 0.9233, 0.2127], ["C", "2i", 0.1724, 0.2886, 0.5524], ["C", "2i", 0.2495, 0.7594, 0.2304], ["C", "2i", 0.3027, 0.2559, 0.2461], ["C", "2i", 0.3356, 0.2697, 0.5748], ["C", "2i", 0.3384, 0.9131, 0.9885], ["C", "2i", 0.3474, 0.7539, 0.1161], ["C", "2i", 0.4339, 0.2477, 0.3303], ["C", "2i", 0.4507, 0.2513, 0.4778], ["H", "2i", 0.0718, 0.7062, 0.0008], ["H", "2i", 0.0795, 0.9301, 0.2888], ["H", "2i", 0.0798, 0.3476, 0.9783], ["H", "2i", 0.1131, 0.3023, 0.6321], ["H", "2i", 0.252, 0.6537, 0.3188], ["H", "2i", 0.3183, 0.251, 0.1487], ["H", "2i", 0.3708, 0.2695, 0.669], ["H", "2i", 0.406, 0.918, 0.9], ["H", "2i", 0.425, 0.637, 0.124], ["H", "2i", 0.4464, 0.7603, 0.4848], ["H", "2i", 0.4733, 0.7618, 0.7187], ["B", "2i", 0.1294, 0.702, 0.7153], ["O", "2i", 0.0671, 0.6899, 0.5752], ["N", "2i", 0.0243, 0.2758, 0.2029], ["N", "2i", 0.2403, 0.0746, 0.9682], ["F", "2i", 0.172, 0.8483, 0.6607], ["F", "2i", 0.2626, 0.5487, 0.8183]]}}, "values": {"formation_energy_eV_per_atom": -0.361, "energy_above_hull_meV_per_atom": 226, "cohesive_energy_eV_per_atom": 5.24, "band_gap_eV": 2.7, "gap_is_direct": false, "least_direct_gap_eV": 2.73, "density_g_per_cm3": 1.52, "volume_Å3_per_atom": 9.47, "magnetic_order": "none", "covalent_groups_of_non_metals_per_formula_unit": {"C13H11BF2N2O": 1}, "dimensions_of_bonding": 0, "is_polar": false, "nearest_neighbours_Å": {"C–H": 1.08, "C–O": 1.32, "C–N": 1.33, "B–F": 1.39}, "neighbours": {"C1": "2 H at 1.09 Å (108° apart), 1 N at 1.45 Å and 1 C at 1.51 Å (N–C–C 113°)", "C2": "1 O at 1.32 Å and 2 C at 1.38 and 1.45 Å", "C3 and C4": "1 N at 1.33 Å and 2 C at 1.39 to 1.51 Å", "C5, C6, C7, C8, C9, C11, C12 and C13": "1 H at 1.08 to 1.09 Å and 2 C at 1.38 to 1.40 Å (C–C–C 118 to 130°)", "C10": "1 H at 1.09 Å, 1 N at 1.33 Å and 1 C at 1.39 Å (N–C–C 124°)", "H1, H2, H3, H4, H5, H6, H7, H8, H9, H10 and H11": "1 C at 1.08 to 1.09 Å", "B": "2 F at 1.39 Å, 1 O at 1.50 Å and 1 N at 1.54 Å", "O": "1 C at 1.32 Å and 1 B at 1.50 Å (C–O–B 111°)", "N1": "2 C at 1.33 and 1.45 Å and 1 B at 1.54 Å", "N2": "2 C at 1.33 Å (118° apart)", "F1 and F2": "1 B at 1.39 Å"}, "lowest_mixture_of_other_formulas": [{"formula": "C", "share_of_atoms": 0.4}, {"formula": "NH4F", "space_group": "P-43m", "share_of_atoms": 0.28, "formation_energy_eV_per_atom": -0.962, "structure_is_from": "our own calculations"}, {"formula": "CH4", "space_group": "I-43m", "share_of_atoms": 0.167, "formation_energy_eV_per_atom": -0.258, "structure_is_from": "the Materials Project"}, {"formula": "NH4B3O5", "space_group": "C2/c", "share_of_atoms": 0.087, "formation_energy_eV_per_atom": -1.793, "structure_is_from": "the Materials Project"}, {"formula": "BNH3F3", "space_group": "Pbca", "share_of_atoms": 0.053, "formation_energy_eV_per_atom": -1.88, "structure_is_from": "the Materials Project"}, {"formula": "BN", "space_group": "P6_3/mmc", "share_of_atoms": 0.013, "formation_energy_eV_per_atom": -1.409, "structure_is_from": "the Materials Project"}], "energy_above_that_mixture_meV_per_atom": 226}, "measured": ["Measured at 296 K: a = 8.849 Å, b = 9.102 Å, c = 9.265 Å, α = 62.94°, β = 89.37° and γ = 69.17° (Palai et al., Organic & biomolecular chemistry, 2019; COD 7156894). The relaxed volume is 7.0% smaller. In the measured cell, the relaxed fractional coordinates put every atom but H within 0.23 Å of its measured place, and every H within 0.36 Å. A measured place of H is often rough, above all where it was found with X-rays, which hardly see H and put it too near the atom that it is bonded to."], "notes_on_the_results": {"notes": ["DFT reaches this structure both by itself and after a learned potential has taken the relaxation's first steps. No distortion of lower symmetry was looked for, except any that an order of spins or orbitals brings, so the crystal may be unstable against one.", "Its volume ends 7% smaller and its cell's b ends 6% shorter than in the measured structure from which it began. The calculation leaves out thermal and zero-point expansion.", "The strongest bonds, judged by their lengths, form separate C₁₃H₁₁BON₂F₂ groups, and the shortest contact between those is H–F at 2.27 Å. Between atoms other than H it is C–F at 3.08 Å.", "The NH₄F in the mixture lies 11 meV per atom below a measured form, which is in space group P6_3mc (COD 2107259).", "No moments survive from a start with parallel spins.", "The band gap is indirect, from the zone-boundary point k = (0, 0.5, 0.5) to the zone-boundary point k = (0.5, 0.5, 0). The least direct gap lies at a point near k = (0.4, 0.2, −0.03). Here k is in the reciprocal axes of the conventional cell."]}, "run_times": {"relaxation_and_ground_state": ["The learned potential PET-MAD, first guess at the structure, which DFT may not use (60 atoms): 50 s on 4 vCPUs (AMD EPYC).", "r²SCAN+rVV10 single point, 2 runs (60 atoms, 3×3×3 k-mesh, spin-polarised): 18 to 20 s each on 16 vCPUs (AMD EPYC).", "r²SCAN+rVV10 relaxation, 5 runs (60 atoms): from 15 s (3×3×3 k-mesh, 2 steps) to 82 s (3×3×3 k-mesh, 17 steps) on 16 vCPUs, summing to 2.9 min.", "r²SCAN+rVV10 single point with band energies, 2 runs (60 atoms, 3×3×3 k-mesh): 21 s (bands at 60 k-points) and 26 s (bands at 97 k-points) on 16 vCPUs (AMD EPYC).", "Together these used 72 vCPU-minutes."]}}